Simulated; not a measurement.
{"formula": "MnCuAu2", "space_group": "I4/mmm", "property": "Mössbauer parameters", "of": {"nucleus": "197Au"}, "method": {"name": "r²SCAN", "program": "dft", "known_error": "Those of linear gold(I) were 11 to 38% too small, and those of square-planar gold(III) up to 1.9 mm/s off, most of all where the measured one is near zero. These runs use the DFT code's usual PAW data, as the ground state did."}, "notes": ["The hyperfine field rests on the calculated magnetic order, leaves out its orbital and dipolar parts, which can be as large, and isn't given as a value. It has hardly been tested at this nucleus, and may be several times off.", "Spin–orbit coupling is left out, which can move the gradients at and beside Au. In our tests it moved some heavy elements' by next to nothing, and Bi's in Bi₂Se₃ by over half.", "The gradients are those of the magnetic state, whose order, uneven filling of the orbitals or slight distortion can give a site a gradient or an asymmetry that the structure's symmetry forbids.", "The line was fitted to shifts from −1.47 to +2.45 mm/s, so one outside that range may be further off.", "The remaining notes are on the crystal's structure and ground state.", "A non-collinear magnetic order, of which none was calculated, may be lower.", "r²SCAN can give a metal moments that are too large, or that the real one lacks, and can choose the wrong order."], "caution": "The crystal's structure or ground state is in some doubt; see the notes after the results.", "structure": {"cell": {"a": 4.164, "c": 7.151}, "sites": [["Mn", "2a", 0, 0, 0], ["Cu", "2b", 0, 0, 0.5], ["Au", "4d", 0, 0.5, 0.25]], "relaxed_in": "r²SCAN", "starting_structure": "a calculated one from the Alexandria database"}, "values": {"sites": {"Au": {"isomer_shift_mm_per_s": null, "quadrupole_splitting_mm_per_s": 0.38, "Vzz_1e21_V_per_m2": 3.62, "asymmetry": 0.06, "Vzz_axis": "at 50° to its shortest bond (to Cu)", "contact_hyperfine_field_T": null}}}, "ground_state": {"method": "r²SCAN", "program": "dft", "energy_above_hull_meV_per_atom": 34, "magnetic_order": "antiferromagnetic"}, "notes_on_the_results": {"notes": ["The parameters are for atoms at rest. Velocities are for the γ ray of 77.3 keV. The splitting has the sign of eQVzz, for the ground level's tabulated quadrupole moment Q of +547 mb (Stone, IAEA, INDC(NDS)-0833, 2021).", "At Au the isomer shift comes out as +2.70 mm/s.", "At Au, a coarser mesh of k-points changes the quadrupole splitting by 0.02 mm/s.", "At Au the calculation gives a contact hyperfine field of size 60.2 T.", "By Löwdin's projections in the DFT code, Au's d orbitals hold 9.73 electrons, and dxy + dx²−y² − (dxz + dyz)/2 − dz² is 0.00, with z along the axis of Vzz. These counts move charge from anions to cations, so they compare only between sites with like neighbours, and to about 0.03 electron. A positive imbalance makes Vzz more positive, but uneven p orbitals, which aren't counted, often outweigh it.", "The isomer shift is against a source in Pt, from the density at the nucleus by a straight line that is fitted to the measured shifts of 12 sites. It misses those by nearly a fifth of their range, so the shift isn't given as a value.", "The remaining notes are on the crystal's structure and ground state.", "In its magnetic order, a distortion strains the crystal by up to 0.4%, which is averaged out in the structure that is given."]}, "run_times": {"this_property": ["r²SCAN single point with electric field gradients (8 atoms, 3,136 k-points, spin-polarised): 4.0 min on 16 vCPUs (Intel Xeon).", "r²SCAN single point with electric field gradients on a coarser k-mesh as a check (8 atoms, 1,620 k-points, spin-polarised): 62 s on 16 vCPUs (Intel Xeon).", "r²SCAN single point (8 atoms, 1,728 k-points, spin-polarised): 72 s on 16 vCPUs (Intel Xeon).", "Together these used 1.7 vCPU-hours."]}}